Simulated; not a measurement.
{"step": "RuCl2(CO)3* + Zn* → RuCl(CO)3* + ZnCl*", "covered_by": "Zn*, 25 in the cell, or 15.7 a nm²", "face": "Ru(0001)", "about": "Part of a network of reactions for the thermal atomic layer deposition of Ru on itself. The slab was cut from the crystal at rev-vdW-DF2's lattice (a = 2.711, c = 4.276 Å), and is 6.4 Å thick, with its lowest 50% of atoms held. In rev-vdW-DF2's tests of this slab with Cl, CO and an adatom, a finer k-mesh than the energies' moved an energy of adsorption by up to 0.01 eV (0.5%), a wider cell (where the site was the same) by 0.01 eV (0.6%), and more held layers by 0.07 eV (3.3%), where the percentages are of those energies' mean size.", "method": "Plane-wave PAW DFT in our DFT code. rev-vdW-DF2 made the structures and vibrations, from starts that learned potentials proposed, and r²SCAN+rVV10, optB88-vdW and RPBE are single points on those structures. optB88-vdW is close kin to rev-vdW-DF2, so their agreement shows little. RPBE has no dispersion, so it binds large fragments too weakly, to the slab and to each other. A star marks what is adsorbed. Energies are electronic, with no zero-point energy unless they say so. PET-MAD ran with D3 dispersion. The slab is Ru100, with its lowest 50 atoms held, in a cell of 1.59 nm² by 27.5 Å, with a dipole correction. Its k-mesh is 2×2 shifted for structures and 3×3 shifted for energies, which are extrapolated from a Gaussian smearing of 0.2 eV. Each energy had a search for lower electronic states. rev-vdW-DF2's also tested for a magnet, and the other methods have spin only where it found one. In a bond or a structure the slab's atoms are marked (s) and the layer's (l), and z is from the slab's highest atom under the layer alone. Atoms count as bonded within 1.22 times the sum of their covalent radii plus 0.1 Å, and hollows of different stacking aren't told apart. Wavenumbers are with the slab held still, so by the reduced mass the stretch of a bond to one of its atoms is too low, by up to about half where that atom is much the lighter. The layer is held still too, so the stretch of a heavy atom's bond to one of its light atoms can be several times too low. The layer serves as the surface. Its atoms stay near their places in the lowest arrangement found in which all touch the slab, and none of the slab's moves by over about 1.8 Å. Each energy is taken against that layer alone. Whatever the equation names is added to the whole layer. Whether such a layer would form, or last at a process's temperature, isn't tested here. Each reactant and product is at its lowest found, in a cell of its own with the whole layer.", "the_layer_alone_in_rev-vdW-DF2": {"copies_by_their_bonds": {"Zn to 3 Ru": 25}, "contacts_of_bonding_length_between_copies": {"Zn–Zn": 75}}, "search": "The learned potential PET-MAD began 18 scans and 40 guesses with the bonds half made, and refined the lowest. DFT tried 4 of its lowest paths, and a lower one may exist. Moves between sites are taken to be faster than the step.", "known_errors": ["Against 15 barriers of small molecules on Ru, Rh, Ir and NiAl, derived from measurements (three are those of functionals that match molecular beams, one of them RPBE), the mean absolute error was 0.41 eV (46% of the mean size) in rev-vdW-DF2, 0.50 (55%) in r²SCAN+rVV10, 0.35 (39%) in optB88-vdW and 0.16 (18%) in RPBE. On average rev-vdW-DF2 put the 7 from the gas 0.56 eV (77%) too low, the 5 splittings on the surface 0.29 eV (31%) too low and the 3 recombinations 0.28 eV (22%) too high. In rev-vdW-DF2, 29 differences between them of over 0.2 eV (0.87 on average) were 58% off, and 86% had the right sign. So rev-vdW-DF2 missed our pass mark (0.2 eV and 25%, with differences under 50% off and 85% right in sign). RPBE met it. Trends between faces are barely tested. No measured case had a halogen, a precursor or a large ligand, or was on Mo or a silicide.", "In all 26 whole reactions that were checked against tabulated enthalpies (of metal halides, carbonyls and RuO₄), all four methods put the way from the gaseous precursor to the film too far uphill, by a mean 1.6 to 1.9 eV a molecule (47% to 57% of the mean size). Their spread doesn't show this error, and how it's shared among the steps is unknown.", "That check is of clean faces. Among spectators only two values were checked, water's binding among O on Ru and CO's barrier to burning among O on Rh (with 0.44 of a layer, against the measured 0.5), and the mean absolute error was 0.18 eV (20% of the mean size) in rev-vdW-DF2, 0.33 (37%) in r²SCAN+rVV10, 0.18 (21%) in optB88-vdW and 0.27 (30%) in RPBE. These are too few for a pass.", "A lower arrangement may exist. A fragment that is no step's reactant has seldom had such a start.", "Of 161 random states and tops on covered faces, a search twice as long from another seed found one lower by over 0.1 eV for 29 (18%), by 1.12 eV at most, and only a higher one for 25. It found one for 1 of the 2 that had none.", "In 14 random cases with no spin in the narrower cells, VASP's r²SCAN+rVV10 gave the saddles' heights over their two ends within 0.008 eV of this program's on average (1.0% of their mean size), and 0.04 eV at worst."], "outcome": "The top is a saddle that was converged on DFT's forces, with a negative curvature along its mode. DFT relaxations from its two sides gave the structures before and after it. Those could stop at 0.05 eV/Å, so either may be a shelf and no true minimum.", "top_above_the_reactants_eV": {"covered": {"rev-vdW-DF2": 0.03, "r²SCAN+rVV10": 0.02, "optB88-vdW": 0.06, "RPBE": 0.18, "range": "0.16 eV, of values near zero (0.04 eV without RPBE)"}}, "rates": {"about": "By transition-state theory, at kT/h over the highest in free energy of the top and the two sides, with no tunnelling, diffusion or count of equivalent paths. Where two fragments meet, a constant is per site, and is to be multiplied by both coverages. The adsorbate's atoms vibrate harmonically on a rigid slab, with imaginary modes and those under 50 cm⁻¹ raised to that, which understates the entropy of what is loosely bound. They leave out the layer's own vibrations and the entropy of its arrangements. The products apart have no energy here, so no rise to them is counted.", "°C": [200, 300, 400], "forward": {"rev-vdW-DF2_zero_point_change_to_the_top_eV": -0.04, "rev-vdW-DF2_prefactor_over_the_top_at_300_°C_per_s": "1.2e+13", "log10_rate_constant_per_s": {"rev-vdW-DF2": [13.0, 13.1, 13.1], "r²SCAN+rVV10": [13.0, 13.1, 13.1], "optB88-vdW": [12.9, 12.9, 13.0], "RPBE": [11.6, 11.9, 12.1], "range": [1.4, 1.2, 1.0], "range_without_RPBE": [0.1, 0.2, 0.1]}}}, "in_rev-vdW-DF2": {"apart": {"RuCl2(CO)3*": "Ru to 1 Zn; Cl to 1 Zn (×2)", "Zn*": "Zn to 3 Zn"}, "along_the_path": {"before": {"eV_against_the_top_on_the_structures_mesh": -0.05, "parting_Ru1–Cl8_Å": 2.53, "forming_Cl8–Zn10_Å": 3.6, "bonded": "Ru to 2 Zn; Cl to 1 Zn; Cl to 2 Zn; Zn to 3 Zn"}, "top": {"eV_against_the_top_on_the_structures_mesh": 0.0, "parting_Ru1–Cl8_Å": 2.74, "forming_Cl8–Zn10_Å": 2.71, "bonded": "Ru to 3 Zn; Cl to 1 Zn; Cl to 2 Zn; Zn to 2 Zn"}, "after": {"eV_against_the_top_on_the_structures_mesh": -0.78, "parting_Ru1–Cl8_Å": 6.49, "forming_Cl8–Zn10_Å": 2.12, "bonded": "Ru to 3 Zn; Cl to 1 Zn; Zn to 3 Zn"}}, "at_the_top": {"bonds_to_the_slab_Å": {"Ru1–Zn(l)": [2.89, 2.93, 2.99], "Cl8–Zn(l)": [2.47], "Cl9–Zn(l)": [2.64, 2.67], "Zn10–Zn(l)": [2.54, 2.56]}, "own_bonds_Å": {"Ru1–C2": 1.87, "C2–O3": 1.16, "Ru1–C4": 1.92, "C4–O5": 1.15, "Ru1–C6": 1.9, "C6–O7": 1.17, "Ru1–Cl8": 2.74, "Ru1–Cl9": 2.54, "Cl8–Zn10": 2.71}, "bader_charge_e": -0.85, "bader_charges_e": {"Ru1": 0.67, "C2": 0.91, "O3": -1.11, "C4": 0.98, "O5": -1.09, "C6": 0.84, "O7": -1.11, "Cl8": -0.59, "Cl9": -0.56, "Zn10": 0.2}, "work_function_eV": {"the_layer_alone": 4.74, "with_it": 4.78}, "wavenumbers_cm-1": "50i 24 33 33 50 56 60 66 78 87 91 97 107 110 122 144 164 201 282 379 381 411 436 468 497 520 546 1895 1965 2020", "structure_Å": "Ru1 0.00 0.00 4.67; C2 -0.70 -1.71 5.00; O3 -1.15 -2.70 5.39; C4 0.41 0.21 6.54; O5 0.57 0.32 7.67; C6 -1.73 0.79 4.74; O7 -2.71 1.16 5.24; Cl8 2.49 -1.13 4.60; Cl9 1.12 2.26 4.33; Zn10 4.73 -2.63 4.24; Zn(l) -1.42 0.83 2.25; Zn(l) 1.32 0.83 2.12; Zn(l) -0.08 -1.50 2.21; Zn(l) 2.70 -1.51 2.18; Zn(l) -0.06 3.28 2.17; Zn(l) 4.02 -3.94 2.16; Zn(l) 5.50 -1.41 2.15"}}, "notes": ["The equation's Zn* is a further atom on the whole layer, which is often bound more weakly than the layer's own, and its coverage isn't the layer's. Handing the same piece to the layer's own atoms is another step, the plain splitting.", "Some of the clean face's values are from a cell of another width.", "The clean face's top is no saddle.", "The two faces' tops are bound in unlike ways, so their difference includes a change of path."], "doubts": ["Some of these results are doubtful; see the notes after them."], "notes_on_the_results": {"doubts": ["On PET-MAD 22 of 112 starts of RuCl2(CO)3* broke up, so it may split as it lands. Its state is only the lowest that stayed whole.", "In rev-vdW-DF2 1 of 5 starts of RuCl2(CO)3* on the clean face didn't stay as they were. The lowest of those became RuCl(CO)3* + Cl*, 0.22 eV below the given state, which may be short-lived.", "On PET-MAD 61 of 112 starts of RuCl2(CO)3* on the clean face broke up, so it may split as it lands. Its state is only the lowest that stayed whole."]}, "run_times": ["a search for a fragment's layers with the learned potential PET-MAD (129 atoms): 1,921 s on 16 vCPUs (Intel Xeon).", "anneals by molecular dynamics, and relaxations with a learned potential, and not DFT (125 atoms): 133 s on one shared H100.", "relaxations with a learned potential, and not DFT (125 atoms): 1 s on one shared H100.", "rev-vdW-DF2 relaxation of a slab in our DFT code, 2 runs (125 atoms): 103 to 199 s each on 16 vCPUs (AMD EPYC, Intel Xeon).", "rev-vdW-DF2 single point on a slab in our DFT code, with a search for lower electronic states, 2 runs (125 atoms): 92 to 946 s each on 16 vCPUs (AMD EPYC, Intel Xeon).", "a search for a fragment's poses with the learned potential PET-MAD (134 atoms): 1,984 s on 16 vCPUs (Intel Xeon).", "a search for a step's saddles with the learned potential PET-MAD (135 atoms): 1,575 s on 16 vCPUs (Intel Xeon).", "rev-vdW-DF2 search for a saddle and its ends in our DFT code, with the learned potential PET-MAD choosing the steps (135 atoms): 3,242 s on 16 vCPUs (AMD EPYC).", "a run of our DFT code that needed more memory, 2 runs (125 to 135 atoms): 288 to 443 s each on 16 vCPUs (AMD EPYC).", "rev-vdW-DF2 single point on a slab in our DFT code, with a search for lower electronic states, 2 runs (125 to 135 atoms): 572 to 688 s each on 32 vCPUs (AMD EPYC, Intel Xeon).", "r²SCAN+rVV10 single point on a slab in our DFT code, with a search for lower electronic states, 2 runs (125 to 135 atoms): 393 to 492 s each on 16 vCPUs (AMD EPYC).", "optB88-vdW single point on a slab in our DFT code, with a search for lower electronic states, 2 runs (125 to 135 atoms): 161 to 202 s each on 16 vCPUs (AMD EPYC).", "RPBE single point on a slab in our DFT code, with a search for lower electronic states, 2 runs (125 to 135 atoms): 119 to 132 s each on 16 vCPUs (AMD EPYC).", "rev-vdW-DF2 force constants of an adsorbate by finite differences in our DFT code, 2 runs (135 atoms): 2,772 to 3,419 s each on 16 vCPUs (Intel Xeon)."]}